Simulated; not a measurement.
{"formula": "Y3RhPt2", "space_group": "Cmmm", "property": "Bader charges", "method": {"name": "r²SCAN, with Bader's analysis of the density", "program": "our DFT code", "known_error": "In our tests on over 100 crystals, our DFT code's and VASP's mean charges of an element differed by 0.01 e in the median, and by about 0.3 e at most, in perchlorates, where our DFT code's match a calculation with all the electrons."}, "notes": ["Sites are numbered by element in the order of the structure's list, and are given only where an element's atoms differ by 0.05 e or more.", "A Bader charge is not an oxidation state: in a salt it's usually smaller, and in an alloy it also counts how the atoms share the space.", "Our own script averages the atoms' charges, and gives any maximum of the density on a bond between two like atoms of a non-metal or metalloid to those atoms.", "Electrons between the atoms, as in an electride, count as an atom's unless the density has a maximum there.", "The values leave out spin–orbit coupling."], "structure": {"cell": {"a": 4.892, "b": 14.68, "c": 6.928}, "sites": [["Y", "4k", 0, 0, 0.2482], ["Y", "8n", 0, 0.3324, 0.2475], ["Rh", "4i", 0, 0.1691, 0], ["Pt", "2b", 0.5, 0, 0], ["Pt", "2c", 0.5, 0, 0.5], ["Pt", "4j", 0, 0.1654, 0.5]], "relaxed_in": "r²SCAN", "starting_structure": "a calculated one from the Alexandria database"}, "values": {"mean_charges_e": {"Y": 1.71, "Rh": -1.58, "Pt": -1.77}, "charges_of_unlike_sites_e": {"Pt1": -1.86, "Pt2": -1.7, "Pt3": -1.77}, "mean_basin_volumes_Å3": {"Y": 14.4, "Rh": 25.7, "Pt": 27.7}}, "ground_state": {"method": "r²SCAN", "program": "our DFT code", "energy_above_hull_meV_per_atom": 51, "magnetic_order": "none"}, "run_times": {"this_property": ["Our DFT code, r²SCAN single point with Bader charges (12 atoms, 360 k-points): 14 s on 16 vCPUs (AMD EPYC)."]}}